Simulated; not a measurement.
{"formula": "Ti3CrCo2", "space_group": "Cmmm", "property": "magnetic ground state among collinear orders", "method": {"name": "r²SCAN", "program": "dft", "known_error": "On metals of V to Ni other than oxides and halides in our tests, it told rightly whether a magnet has a net moment or is an antiferromagnet in 82 of 96, made strong magnets' net moments 14% too large on average, and gave moments to 13 of 22 that have no magnetic order. Its competing phases and elements may have used any of our builds. Put on one zero, their energies agreed within 0.13 meV per atom in nine of ten, but about one magnetic run in fifty ended in another state."}, "notes": ["The moments are spins alone, and a site's is that within a sphere whose radius is about 0.4 of its atom's shortest bond.", "A label such as Ti1 counts that element's sites, in the structure's order.", "Moments that are too large can reverse the polarisation's sign, as they do in iron.", "r²SCAN puts the magnetic metals Cr, Fe and Co too low in energy beside many of their compounds, so one that has been made can seem unstable, most of all where that element is among its competing phases.", "In our tests r²SCAN made most magnetic metals' net moments too large, a few by over half. A weak moment can be several times too large, and even a large one may not be real."], "caution": "Some of these results are doubtful; see the notes after them.", "values": {"magnetic_order": "ferromagnetic", "kind_of_order_is_decided_in_this_method": true, "net_moment_μB_per_formula_unit": 2.17, "magnetisation_T": 0.31, "site_moments_μB": {"Ti1": -0.44, "Ti2": -0.45, "Cr": 1.61, "Co": 1.31}, "spin_polarisation_at_fermi_level_percent": -13, "list_of_orders": [{"order": "parallel spins", "energy_meV_per_magnetic_atom": 0}, {"order": "Co opposed to Cr (spins opposed in none of the Cr–Cr pairs at 2.97 Å, all of the Co–Cr pairs at 3.02 Å and none of the Co–Co pairs at 3.03 Å)", "energy_meV_per_magnetic_atom": 21}, {"order": "spins opposed in none of the Cr–Cr pairs at 2.97 Å, half of the Co–Cr pairs at 3.02 Å and half of the Co–Co pairs at 3.03 Å (1.3 μB on Cr)", "energy_meV_per_magnetic_atom": 26}, {"order": "spins opposed in all of the Cr–Cr pairs at 2.97 Å, none of the Co–Cr pairs at 3.02 Å and none of the Co–Co pairs at 3.03 Å", "energy_meV_per_magnetic_atom": 71}]}, "structure": {"cell": {"a": 4.271, "b": 12.812, "c": 2.973}, "sites": [["Ti", "2a", 0, 0, 0], ["Ti", "4i", 0, 0.3323, 0], ["Cr", "2c", 0.5, 0, 0.5], ["Co", "4j", 0, 0.1662, 0.5]], "relaxed_in": "r²SCAN", "starting_structure": "a calculated one from the Alexandria database"}, "ground_state": {"method": "r²SCAN", "program": "dft", "energy_above_hull_meV_per_atom": 52}, "notes_on_the_results": {"notes": ["By their coarse meshes of k-points, the list's energies can be several meV off.", "The polarisation is averaged over about 0.1 eV, and is negative since it favours the minority spin.", "The opposed moments on Ti are too small to count in the order's name, and over 0.5 μB they would make it ferrimagnetic.", "This is the lowest state found from 21 collinear starts. The list's distances and energies, per Cr or Co atom, are from rougher runs with fewer k-points, on the structure relaxed from parallel spins. With the two compared states relaxed and with the full k-points, the best other state (spins opposed in none of the Cr–Cr pairs at 2.97 Å, half of Co–Cr at 3.02 Å and half of Co–Co at 3.03 Å) lies 18.0 meV per Cr or Co atom higher. The list leaves out further states, from +29 up.", "The best other state, which lay at +26 meV per Cr or Co atom in the rougher runs, has relaxed into a structure that differs from the ground state's by a strain of up to 1.5% and shifts of up to 0.03 Å. A start with parallel spins that is relaxed from there reaches no clearly lower form."]}}